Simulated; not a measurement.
{"formula": "HfNb3O6", "space_group": "R-3", "property": "surface energy and band edges", "of": {"face": "(2 1 -3 4)", "termination": "HfNb3O6, with HfNb3O6 at 2.15 Å beneath it as cut"}, "method": {"name": "r²SCAN on a slab, with HSE06 for the band edges that are marked so", "program": "dft", "known_error": "In our tests on ten faces, ionisation energies were on average 0.4 eV off in HSE06 and 0.8 in r²SCAN, and up to 1.1 and 1.7 too low (MgO), and seven faces' affinities 0.3 and 0.4 eV off on average, and up to 0.9 and 1.2; the surface energy is untested."}, "notes": ["The band edges given are the crystal's own.", "The surface stress is rough: in our test on one face of a metal, it went from 0.8 to 1.9 N/m with the mesh and the thickness.", "The slab is bare and stoichiometric. A learned potential (PET-OMat) chose its cut and starting positions, from which r²SCAN relaxed it, with its middle held. A reconstruction may have been missed.", "The values leave out spin–orbit coupling.", "The remaining notes are on the crystal's structure and ground state.", "The gap in r²SCAN is typically 20 to 30% too narrow, by our tests."], "caution": "Some of these results are doubtful; see the notes after them.", "structure": {"cell": {"a": 8.152, "c": 14.552}, "sites": [["Hf", "6c", 0, 0, 0.2246], ["Nb", "18f", 0.0212, 0.2101, 0.4226], ["O", "18f", 0.0223, 0.2041, 0.6726], ["O", "18f", 0.0818, 0.5043, 0.8306]], "relaxed_in": "r²SCAN", "starting_structure": "a guess, made by putting other elements into another crystal's structure, and relaxing or resizing it with learned potentials", "slab": {"atoms": 160, "thickness_A": 17.2, "surface_cell": {"a": 6.76, "b": 19.44, "gamma": 80.9}}}, "values": {"surface_energy_J_per_m2": 1.53, "ionisation_energy_eV": 4.1, "electron_affinity_eV": 2.83, "ionisation_energy_hse06_eV": 4.51, "electron_affinity_hse06_eV": 2.51, "work_function_eV": 2.94, "gap_at_face_eV": 0.0, "tensile_surface_stress_averaged_over_directions_N_per_m": 1.5, "outer_atoms_move_out_from_slab_middle_A": {"O": {"least": -0.1, "greatest": 0.39}, "Hf": {"least": -0.22, "greatest": -0.07}, "Nb": {"least": -0.45, "greatest": 0.02}}}, "ground_state": {"method": "r²SCAN", "program": "dft", "energy_above_hull_meV_per_atom": 0, "magnetic_order": "none"}, "notes_on_the_results": {"notes": ["The face has states of its own at the Fermi level. Moments or a larger reconstruction could open a gap and lower the energy.", "HSE06 was run on a mesh that is coarse for a slab with no gap, so its band edges are less sure.", "The cut breaks 7.7 Nb–O (2.04 to 2.30 Å), 6.2 Nb–Nb (2.78 to 2.83 Å) and 3.1 Hf–O (2.01 to 2.18 Å) bonds per nm², for the two new faces together.", "Another cut of this face gives 1.43 J/m²."]}, "run_times": {"this_property": ["The learned potential PET-OMat, first guess at the structure, which DFT may not use (20 atoms): 12 s on 4 vCPUs (AMD EPYC).", "The learned potential PET-OMat, screening and relaxations of candidate slabs, 4 runs: from 77 s (at most 128 atoms, 1 face) to 7.9 min (at most 128 atoms, 14 faces) on 16 vCPUs (AMD EPYC), summing to 16 min.", "r²SCAN relaxation in a fixed cell, 9 runs (cell with vacuum): from 21 s (40 atoms, 9 k-points, 6 steps) to 9.3 min (160 atoms, 12 k-points, 10 steps) on 16 vCPUs (AMD EPYC), summing to 21 min.", "r²SCAN single point, 11 runs: from 14 s (40 atoms, 9 k-points, cell with vacuum) to 5.3 min (160 atoms, 24 k-points, cell with vacuum) on 16 vCPUs (AMD EPYC), summing to 15 min.", "r²SCAN single point, 4 runs: from 17 s (20 atoms, 36 k-points) to 44 s (20 atoms, 72 k-points) on 4 vCPUs (AMD EPYC), summing to 2.0 min.", "r²SCAN single point with band energies, 4 runs (cell with vacuum): from 40 s (60 atoms, 9 k-points, bands at 20 k-points) to 7.1 min (160 atoms, 24 k-points, bands at 11 k-points) on 16 vCPUs (AMD EPYC), summing to 14 min.", "r²SCAN single point with band energies, 2 runs (20 atoms, bands at 1 k-point): 9 s (3×3×3 k-mesh) and 12 s (4×4×4 k-mesh) on 4 vCPUs (AMD EPYC).", "HSE06 single point with band energies (20 atoms, 4×4×4 k-mesh, bands at 1 k-point): 58 s on 16 vCPUs (AMD EPYC).", "HSE06 single point (40 atoms, 4 k-points, cell with vacuum): 7.9 min on 16 vCPUs (AMD EPYC).", "r²SCAN single point (100 atoms, 6 k-points, cell with vacuum): 45 s on 16 vCPUs (AMD EPYC).", "HSE06 single point, 3 runs (cell with vacuum): from 91 s (60 atoms, 4 k-points) to 12 min (100 atoms, 6 k-points) on 16 vCPUs (AMD EPYC), summing to 15 min.", "Together these used 24 vCPU-hours.", "These runs were for 4 cuts of its faces together."]}}